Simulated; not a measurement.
{"material": "P-3m1 Sb₂Te(0001) on P6₃mc Ru₇B₃(0001)", "family": "joints between two conductors", "design": {"substrate": "Ru7B3", "film": "Sb2Te", "fit": 1}, "method": "One abrupt interface between two stoichiometric slabs in vacuum, at 0 K, with the film strained to the substrate. Indices are on the axes of each space group's standard setting. Each crystal was relaxed beforehand in r²SCAN+rVV10 in VASP. The learned potential PET-MAD ranked its faces and endings, and with D3 chose the arrangement, and but for magnetic metals and some other magnets set the film's thinning and inner displacements and each slab's far face, which DFT holds as they are. r²SCAN+rVV10 in our DFT code (PAW, 480 eV, dipole correction) relaxed up to 6 Å on each side of the interface, and the same atoms of each slab alone, for up to three pairs of endings. The values are those of the pair with the highest work of separation less the cost of its two cuts, which is the potential's less what the bare slabs gain in DFT.", "check_against_measurements": {"summary": "The works were compared with published values for 30 pairs. The 6 pairs of solid elements, whose values rest on estimated surface energies, were 0.27 J/m² off (root mean square), but the 24 of a metal on a carbide, nitride or boride, mostly measured as liquid drops and then raised by 28% (the median by which the solid metals' calculated surface energies exceed their liquids' measured surface tensions), were 1.3 J/m² too high on average, and their differences hardly beat predicting none (1.15 against 1.26 J/m²). The work functions of 41 faces, nearly all of elements, were 0.31 eV off, and 0.11 eV too low on average. Works between other compounds, and the distance, are unchecked. About a fifth of the library was added after this comparison: most of its magnets, ordered alloys and semimetals, every crystal of over 24 atoms, and those with Pr, Nd or a noble gas.", "properties": {"work of separation": {"bar": "missed, with an error in a change of 1.18 J/m², against a bar of 0.45 and 1.44 for predicting no change", "least_change_taken_as_resolved": "1.45 J/m²"}, "contact potential": {"bar": "missed, with an error in a change of 0.41 eV, against a bar of 0.30 and 0.82 for predicting no change", "least_change_taken_as_resolved": "0.45 eV"}}}, "warnings": ["Nothing tests how far the two crystals would react in time, or whether this interface could be grown. Other faces, endings or oxygen contents can give very different values."], "caution": "Some of these results are doubtful; see the notes after them.", "substrate": {"formula": "Ru7B3", "space_group": "P6_3mc", "lattice_lengths_A": [7.454, 7.454, 4.7], "face": "(0001)", "cells_in_the_ending": 1, "outer_planes_before_relaxing": "Ru₄, Ru₃ at 0.8 Å, B₃ at 1.2 Å, Ru₄ at 2.4 Å", "on_the_relaxed_bare_face": "each element's outermost atom lies at a depth of 0.0 Å for Ru and 1.0 Å for B", "bare_work_function_eV": 4.7}, "film": {"formula": "Sb2Te", "space_group": "P-3m1", "lattice_lengths_A": [4.316, 4.316, 17.768], "face": "(0001)", "cells_in_the_ending": 1, "outer_planes_before_relaxing": "Sb, Sb at 1.5 Å", "on_the_relaxed_bare_face": "each element's outermost atom lies at a depth of 0.0 Å for Sb and 7.9 Å for Te", "note": "The lattice lengths are the unstrained crystal's, and the bare levels the strained film's.", "bare_work_function_eV": 4.32}, "fit": "3 cells of Sb₂Te(0001) on 1 of Ru₇B₃(0001), with [01-10] along [11-20], in 48.1 Å² and 77 atoms; the film is strained by −0.3% and −0.3% in the plane and +0.7% along its normal", "values": {"work_of_separation_J_per_m2": 3.0, "shortest_distance_across_A": 2.64, "contact_potential_eV": -0.38}, "standard_errors": {"contact_potential_eV": 0.07}, "definitions": {"work_of_separation_J_per_m2": "The energy to part the interface into two relaxed slabs, with the film still strained.", "shortest_distance_across_A": "The shortest distance between an atom of the substrate and one of the film.", "contact_potential_eV": "The film's work function less the substrate's, on the bare faces that join.", "standard_errors": "Rough allowances for tied endings, a field in a slab, charge in r²SCAN's bands or a semimetal's gap on the k-mesh. They aren't statistical, and leave out the method's own error."}, "search": ["the learned potential PET-MAD, with D3's dispersion, relaxed 32 placings of 4 pairs of endings, and has a work of separation of 3.23 J/m² for this one", "Ru₇B₃ ends, before relaxing and in one cell of its face, in Ru₄, Ru₃ at 0.8 Å, B₃ at 1.2 Å, Ru₄ at 2.4 Å", "Sb₂Te ends, before relaxing and in one cell of its face, in Sb, Sb at 1.5 Å"], "other_endings": ["in the same DFT with Sb₂Te ending in Te, Sb at 1.7 Å, which ranks 0.31 J/m² behind: contact potential −0.34 eV and work of separation 2.69 J/m², with a bare work function of 4.36 eV for Sb₂Te and Te–Ru nearest across (its joined cell's furthest atom, of Te, moved 2.93 Å; less sure, for a rearranged joined cell and the start of a reaction or of mixing)", "in the same DFT with Ru₇B₃ ending in Ru₃, B₃ at 0.4 Å, Ru₄ at 1.5 Å, Ru₃ at 2.3 Å, which ranks 0.63 J/m² behind: contact potential −0.82 eV and work of separation 2.63 J/m², with a bare work function of 5.14 eV for Ru₇B₃ and Sb–Ru nearest across (its joined cell's furthest atom, of Sb, moved 1.29 Å; less sure, for a rearranged joined cell and the start of a reaction or of mixing)"], "bonding": "shortest distance across 2.64 Å (Sb–Ru, the film's atom first); contacts within 1.17 times their covalent radii and 0.7 Å of both atoms' shortest: Sb–Ru 31.2 per nm² at 2.64–2.82 Å", "structure": {"cell_A": [[7.454, 0.0, 0.0], [-3.727, 6.455, 0.0], [0.0, 0.0, 40.96]], "symbols": "B B B Ru Ru Ru Ru Ru Ru Ru B B B Ru Ru Ru Ru Ru Ru Ru B B B Ru Ru Ru Ru Ru Ru Ru B B B Ru Ru Ru Ru Ru Ru Ru B B B Ru Ru Ru Ru Ru Ru Ru Te Sb Te Sb Te Sb Sb Sb Sb Te Sb Te Sb Te Sb Sb Sb Sb Te Sb Te Sb Te Sb Sb Sb Sb", "substrate_atoms": 50, "positions_from_the_learned_potential_A": [[5.41, 1.18, 6.81], [2.05, 1.18, 6.81], [3.73, 4.09, 6.81], [0.0, 1.61, 7.03], [-2.33, 5.65, 7.03], [2.34, 5.65, 7.04], [0.0, 4.3, 7.73], [2.27, 2.99, 7.66], [5.18, 2.99, 7.66], [3.73, 0.47, 7.66], [0.0, 2.46, 8.9], [-1.59, 5.22, 8.9], [1.59, 5.22, 8.9], [6.05, 0.81, 9.19], [1.4, 0.81, 9.19], [3.73, 4.84, 9.19], [3.72, 2.15, 10.0], [-0.0, 5.93, 10.09], [1.41, 3.49, 10.09], [-1.41, 3.49, 10.09], [5.33, 1.22, 11.17], [2.12, 1.22, 11.17], [3.73, 4.0, 11.17], [-0.0, 1.57, 11.6], [-2.37, 5.67, 11.6], [2.37, 5.67, 11.6], [-0.0, 4.31, 12.38], [2.36, 2.94, 12.42], [5.1, 2.94, 12.42], [3.73, 0.57, 12.42], [0.01, 2.45, 13.53], [-1.6, 5.23, 13.53], [1.61, 5.23, 13.53], [6.07, 0.8, 13.94], [1.39, 0.8, 13.94], [3.73, 4.86, 13.94], [3.73, 2.15, 14.82], [0.0, 5.97, 14.77], [1.45, 3.47, 14.77], [-1.43, 3.47, 14.77], [5.35, 1.22, 15.98], [2.12, 1.22, 15.97], [3.73, 4.02, 15.98], [0.01, 1.66, 16.1], [-2.29, 5.62, 16.09], [2.29, 5.63, 16.1], [0.0, 4.3, 16.77], [2.32, 2.97, 17.25], [5.14, 2.97, 17.25], [3.73, 0.52, 17.25], [4.97, 0.01, 34.15], [3.73, 2.16, 32.47], [-1.24, 2.16, 30.5], [4.97, 0.01, 28.57], [3.73, 2.16, 26.88], [-1.24, 2.16, 24.29], [1.24, 6.43, 22.75], [3.73, 2.15, 19.35], [-0.02, 2.22, 18.64], [1.24, 2.16, 34.15], [0.01, 4.32, 32.47], [2.49, 4.31, 30.5], [1.25, 2.16, 28.57], [0.01, 4.31, 26.88], [2.49, 4.31, 24.29], [1.22, 2.17, 22.75], [0.0, 4.31, 20.71], [1.82, 5.32, 18.64], [-2.48, 4.31, 34.15], [0.01, 0.01, 32.47], [2.49, 0.01, 30.5], [-2.48, 4.31, 28.57], [0.01, 0.01, 26.88], [2.49, 0.01, 24.29], [-2.46, 4.32, 22.75], [-3.72, 6.45, 20.51], [-1.79, 5.37, 18.64]], "relaxed_positions_A": [[5.41, 1.18, 6.81], [2.05, 1.18, 6.81], [3.73, 4.09, 6.81], [0.0, 1.61, 7.03], [-2.33, 5.65, 7.03], [2.34, 5.65, 7.04], [0.0, 4.3, 7.73], [2.27, 2.99, 7.66], [5.18, 2.99, 7.66], [3.73, 0.47, 7.66], [0.0, 2.46, 8.9], [-1.59, 5.22, 8.9], [1.59, 5.22, 8.9], [6.05, 0.81, 9.19], [1.4, 0.81, 9.19], [3.73, 4.84, 9.19], [3.72, 2.15, 10.0], [-0.0, 5.93, 10.09], [1.41, 3.49, 10.09], [-1.41, 3.49, 10.09], [5.33, 1.22, 11.17], [2.12, 1.22, 11.17], [3.73, 4.0, 11.17], [0.0, 1.57, 11.6], [-2.37, 5.67, 11.6], [2.37, 5.67, 11.6], [-0.0, 4.3, 12.4], [2.35, 2.94, 12.42], [5.1, 2.94, 12.42], [3.73, 0.56, 12.42], [-0.0, 2.46, 13.54], [-1.6, 5.23, 13.54], [1.6, 5.23, 13.53], [6.07, 0.8, 13.92], [1.38, 0.8, 13.92], [3.73, 4.86, 13.92], [3.73, 2.15, 14.76], [0.0, 5.97, 14.77], [1.45, 3.47, 14.78], [-1.44, 3.47, 14.77], [5.31, 1.24, 15.96], [2.14, 1.24, 15.95], [3.72, 3.98, 15.95], [-0.0, 1.62, 16.11], [-2.33, 5.65, 16.11], [2.33, 5.65, 16.11], [-0.0, 4.3, 16.78], [2.29, 2.98, 17.26], [5.16, 2.98, 17.26], [3.72, 0.5, 17.26], [4.97, -0.0, 34.17], [3.73, 2.16, 32.48], [-1.24, 2.15, 30.52], [4.97, 0.0, 28.59], [3.73, 2.15, 26.89], [-1.24, 2.15, 24.31], [1.24, 6.44, 22.76], [3.72, 2.15, 19.36], [-0.02, 2.24, 18.67], [1.24, 2.15, 34.17], [0.01, 4.31, 32.48], [2.49, 4.3, 30.52], [1.25, 2.15, 28.59], [0.0, 4.3, 26.89], [2.48, 4.3, 24.31], [1.23, 2.16, 22.76], [0.0, 4.3, 20.73], [1.8, 5.32, 18.67], [-2.48, 4.3, 34.17], [0.01, 0.0, 32.48], [2.49, 0.0, 30.52], [-2.48, 4.3, 28.59], [0.0, -0.0, 26.89], [2.48, -0.0, 24.31], [-2.47, 4.31, 22.76], [-3.73, 6.46, 20.53], [-1.78, 5.36, 18.67]], "largest_force_eV_per_A": 0.027}, "notes_on_the_results": {"warnings": ["Sb₂Te has few states at its Fermi level, which its faces, strain or doping can therefore move, and it's calculated without spin–orbit coupling. On this k-mesh its slab shows a gap of 0.14 eV, within which that level is unsure, and the standard errors allow half of it.", "The joined cell has rearranged, moving an atom of Sb in Sb₂Te by 1.2 Å, and another search could end elsewhere."]}, "run_times": ["structure search with the learned potential PET-MAD and D3 (77 atoms): 319 s on 16 vCPUs (AMD EPYC).", "r²SCAN+rVV10 relaxation of a slab in our DFT code, 7 runs (27 to 77 atoms): 32 to 753 s each on 16 vCPUs (AMD EPYC, Intel Xeon).", "r²SCAN+rVV10 single point of a slab in our DFT code, 3 runs (77 atoms): 203 to 237 s each on 60 vCPUs (AMD EPYC).", "r²SCAN+rVV10 single point of a slab in our DFT code, 4 runs (27 to 50 atoms): 139 to 192 s each on 16 vCPUs (AMD EPYC, Intel Xeon)."]}